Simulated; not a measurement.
{"material": "amorphous In₈₂Zn₁₂Si₆ oxide", "family": "amorphous oxide semiconductors", "design": {"base": "In", "second": "Si", "second_percent": 6, "third": "Zn", "third_percent": 12, "fourth": null, "fourth_percent": 0}, "nominal_atomic_percent": {"In": 33.2, "O": 59.51, "Si": 2.43, "Zn": 4.86}, "method": "One cell of this glass, which learned potentials quenched from the melt and DFT then relaxed. One cell's values scatter about the glass's. Springs kept the hot anions from pairing. So fast a quench leaves more disorder than a real glass has, and the composition may really crystallise or unmix. VASP then calculated the cells in r²SCAN+rVV10 at one k-point, without spin. A cell counts as relaxed if no force is over 0.15 eV/Å. A learned potential proposes how the ions follow a strain or a field, and directions in which it slides are pinned. That can leave one cell's modulus a fifth too high. The moduli are Voigt's averages, an upper bound. Neighbours are counted within 1.32 times the cation's usual distance to its three nearest anions, and their means are over the cations. The mean bond length averages each kind of bond's median. The formation energy is from the elements' crystals and molecules, whose runs had their own cutoff and k-meshes, with no correction. The electrons' responses are plain r²SCAN's. ε∞ is from our DFT code, by perturbation theory on a 3×3×3 mesh, with the cells as VASP had relaxed them. The ions' part of κ is VASP's, with Born charges from a finite field at one k-point. The spectrum is VASP's, of independent electrons on a 3×3×3 mesh, with the empty bands raised by HSE06's shift. Tauc's line is fitted where α is 30,000 to 200,000 per cm, and no gap is given where it ends well below the cells' lowest transitions. The index is at 633 nm, from our DFT code's ε∞, with that spectrum's dispersion.", "check_against_measurements": {"summary": "Against measurements on dense films and bulk glasses of oxides and oxynitrides, this method's mean error, and its root-mean-square error in a change, were: density 1% low and 5% (45 cases); Young's modulus 18% low and 21% (29 cases); index 1% high and 3% (34 cases); dielectric constant κ 3% low and 37% (76 cases); Tauc gap 13% low and 23% (31 cases, and 1 with no value). Over amorphous materials of all sorts, they were 1% high and 2% for 50 bond lengths, and 1% high and 13% for 53 coordination numbers. No formation energy or thermal conductivity was compared. Those cases had ε∞ from VASP's finite field at one k-point, so the index and κ with our DFT code's ε∞ haven't been compared with measurements.", "properties": {"density": {"bar": "met", "least_change_taken_as_resolved": "12%"}, "Young's modulus": {"bar": "missed, with an error in a change of 21% (23% among films), against a bar of 11% and 64% for predicting no change", "least_change_taken_as_resolved": "26%"}, "refractive index": {"bar": "missed, with an error in a change of 4.1% among films, against a bar of 3.5% and 19% for predicting no change", "least_change_taken_as_resolved": "7%"}, "dielectric constant κ": {"bar": "missed, with an error in a change of 37% (45% among films), against a bar of 15% and 90% for predicting no change", "least_change_taken_as_resolved": "57%"}, "mean bond length": {"bar": "missed, with an error in a change of 2.7% among films, against a bar of 2% and 22% for predicting no change", "least_change_taken_as_resolved": "4%"}, "mean coordination number": {"bar": "missed, with an error in a change of 13% (15% among films), against a bar of 10% and 69% for predicting no change", "least_change_taken_as_resolved": "17%"}}}, "atoms_in_the_cell": {"In": 32, "O": 58, "Si": 3, "Zn": 4}, "density_g_per_cm3": 6.418, "youngs_modulus_gpa": 90.267, "mean_coordination": 5.333, "mean_bond_length_angstrom": 2.117, "formation_energy_ev_per_atom": -1.87, "static_dielectric_constant": 14.096, "refractive_index": 2.12, "bulk_modulus_gpa": 95.329, "shear_modulus_gpa": 33.627, "electronic_dielectric_constant": 4.245, "hse06_gap_between_levels_at_gamma_ev": 2.146, "failures": [], "structure_from_the_learned_potential": {"cubic_cell_side_angstrom": 10.882, "positions_angstrom": {"In": [[1.536, 3.941, 4.419], [10.67, 9.547, 5.364], [5.535, 10.465, 5.872], [4.427, 5.223, 6.659], [0.693, 4.396, 7.352], [1.174, 8.136, 2.424], [8.62, 9.185, 3.002], [5.558, 2.943, 4.193], [2.716, 2.42, 1.971], [5.934, 6.023, 9.295], [2.237, 10.52, 7.796], [9.211, 3.869, 2.722], [2.984, 10.564, 10.75], [0.89, 1.802, 10.0], [3.131, 4.586, 9.84], [8.054, 1.136, 8.365], [0.034, 0.605, 2.565], [7.49, 7.634, 6.232], [8.294, 0.869, 0.645], [10.863, 9.119, 10.604], [2.549, 0.338, 4.593], [6.076, 8.647, 1.089], [8.811, 3.815, 9.773], [5.417, 0.24, 2.739], [10.213, 7.067, 8.039], [3.758, 5.754, 2.026], [5.82, 9.698, 8.951], [4.166, 7.695, 4.376], [6.886, 6.42, 3.434], [4.483, 2.089, 7.725], [7.857, 4.356, 6.434], [8.936, 6.61, 0.402]], "O": [[0.451, 2.331, 8.003], [7.662, 5.498, 10.134], [6.051, 8.871, 7.04], [5.364, 3.347, 6.132], [2.499, 4.192, 6.258], [4.592, 3.932, 8.562], [5.143, 7.297, 2.369], [1.983, 8.818, 0.466], [0.818, 10.568, 9.343], [9.399, 8.432, 6.668], [8.341, 5.989, 5.037], [10.827, 4.919, 3.484], [5.23, 5.865, 4.645], [0.683, 6.487, 6.199], [1.256, 10.003, 3.522], [4.713, 10.298, 0.953], [9.43, 7.945, 9.693], [10.314, 8.086, 3.794], [6.436, 0.878, 4.533], [7.882, 3.265, 4.557], [1.317, 1.993, 3.566], [2.593, 6.101, 0.386], [10.742, 3.111, 5.703], [3.902, 1.447, 3.449], [2.99, 1.284, 9.157], [5.12, 4.637, 0.598], [9.845, 4.614, 0.649], [1.108, 4.973, 9.252], [9.596, 1.815, 10.03], [9.237, 1.093, 6.645], [7.06, 8.435, 4.335], [3.68, 9.45, 9.049], [9.568, 5.1, 7.761], [7.262, 2.833, 0.163], [7.841, 7.576, 1.841], [2.515, 6.936, 3.363], [1.439, 7.65, 8.335], [10.859, 7.205, 0.987], [3.276, 4.078, 3.146], [3.616, 0.552, 6.416], [3.968, 6.348, 8.87], [1.597, 0.843, 0.999], [9.845, 10.145, 1.269], [9.458, 10.772, 4.152], [1.976, 3.354, 0.266], [7.502, 10.713, 9.849], [0.835, 0.524, 6.117], [6.023, 0.643, 7.718], [7.177, 10.347, 1.921], [4.313, 9.753, 4.263], [3.365, 7.084, 6.297], [5.773, 2.569, 2.186], [7.306, 4.712, 2.149], [7.717, 3.136, 8.106], [6.143, 7.993, 10.072], [1.698, 9.034, 6.199], [6.536, 5.928, 7.225], [9.257, 1.878, 2.266]], "Si": [[1.877, 7.5, 6.756], [6.359, 3.725, 1.173], [10.737, 1.752, 6.604]], "Zn": [[10.236, 6.354, 4.639], [2.842, 7.632, 9.842], [0.757, 5.345, 0.345], [8.352, 1.381, 4.692]]}}, "structure_relaxed_by_dft": {"cubic_cell_side_angstrom": 10.858, "positions_angstrom": {"In": [[1.541, 3.944, 4.408], [10.651, 9.531, 5.35], [5.537, 10.441, 5.858], [4.418, 5.203, 6.649], [0.692, 4.392, 7.34], [1.18, 8.126, 2.415], [8.604, 9.17, 2.995], [5.537, 2.965, 4.178], [2.722, 2.413, 1.971], [5.911, 6.0, 9.275], [2.227, 10.503, 7.78], [9.185, 3.864, 2.724], [2.986, 10.55, 10.731], [0.885, 1.81, 9.983], [3.127, 4.568, 9.834], [8.043, 1.116, 8.35], [0.04, 0.616, 2.557], [7.473, 7.61, 6.217], [8.282, 0.864, 0.643], [10.839, 9.1, 10.573], [2.552, 0.335, 4.587], [6.075, 8.633, 1.086], [8.801, 3.811, 9.735], [5.412, 0.251, 2.733], [10.18, 7.054, 8.027], [3.752, 5.74, 2.033], [5.801, 9.677, 8.94], [4.164, 7.683, 4.367], [6.872, 6.402, 3.421], [4.48, 2.081, 7.713], [7.837, 4.333, 6.414], [8.914, 6.589, 0.402]], "O": [[0.451, 2.329, 7.981], [7.637, 5.478, 10.116], [6.045, 8.846, 7.033], [5.353, 3.333, 6.129], [2.5, 4.171, 6.255], [4.6, 3.91, 8.568], [5.125, 7.291, 2.36], [1.982, 8.812, 0.468], [0.788, 10.552, 9.303], [9.377, 8.425, 6.656], [8.325, 5.974, 5.016], [10.82, 4.914, 3.454], [5.213, 5.824, 4.617], [0.685, 6.46, 6.186], [1.264, 9.985, 3.504], [4.715, 10.287, 0.942], [9.385, 7.934, 9.671], [10.294, 8.076, 3.785], [6.417, 0.893, 4.527], [7.859, 3.27, 4.529], [1.313, 2.002, 3.557], [2.587, 6.089, 0.396], [10.706, 3.118, 5.682], [3.894, 1.45, 3.448], [2.981, 1.295, 9.151], [5.093, 4.618, 0.589], [9.811, 4.591, 0.66], [1.097, 4.949, 9.247], [9.58, 1.808, 10.004], [9.216, 1.077, 6.622], [7.027, 8.427, 4.329], [3.667, 9.434, 9.024], [9.537, 5.085, 7.749], [7.249, 2.816, 0.148], [7.826, 7.555, 1.843], [2.504, 6.912, 3.372], [1.429, 7.634, 8.323], [10.829, 7.193, 0.988], [3.297, 4.065, 3.157], [3.616, 0.552, 6.409], [3.947, 6.327, 8.839], [1.595, 0.844, 0.993], [9.828, 10.123, 1.268], [9.448, 10.754, 4.14], [1.96, 3.356, 0.289], [7.488, 10.666, 9.841], [0.84, 0.53, 6.094], [6.014, 0.637, 7.71], [7.167, 10.332, 1.925], [4.303, 9.738, 4.251], [3.368, 7.061, 6.281], [5.754, 2.548, 2.169], [7.274, 4.7, 2.136], [7.707, 3.111, 8.079], [6.106, 7.964, 10.052], [1.7, 9.013, 6.181], [6.523, 5.909, 7.207], [9.242, 1.881, 2.251]], "Si": [[1.88, 7.48, 6.743], [6.339, 3.706, 1.155], [10.71, 1.753, 6.58]], "Zn": [[10.219, 6.343, 4.618], [2.836, 7.616, 9.829], [0.749, 5.331, 0.372], [8.332, 1.379, 4.671]]}}, "run_times": ["r²SCAN response to a field in our DFT code, 4 runs (97 to 101 atoms): 27 to 41 s each on one H100."]}